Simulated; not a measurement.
{"film": "amorphous LaAlO₃", "guest": "K", "method": "Plane-wave PAW DFT in our DFT code, at Γ, in fixed periodic cells with one added atom of the guest. Many starts were proposed by a learned potential, and r²SCAN found every structure here, with a cutoff of 330 eV, coarse grids and a held total spin. Energies are single points at those structures, with a free spin and the program's search for lower electronic states, in r²SCAN, r²SCAN+rVV10 and PBEsol at 570 eV, and in HSE06 and DD-PBE0 at 510 eV. (The cutoffs are smooth, and the program's warnings quote their upper ends, 10% higher.) Another method may prefer another site, spin or path than r²SCAN's. DD-PBE0 is PBE0 with 1/ε∞ of exact exchange, here 0.29. A full shell with a wide gap was tested for a magnetic state only in r²SCAN. There is no spin–orbit coupling, and no thermal or zero-point term. A cell's highest filled and lowest empty Kohn–Sham levels are given where they lie at the guest, shifted for its images, which can put them outside the gap.", "cells": "The film is modelled by 6 periodic cells, with no surface, which were chosen from 8 for a low energy and a wide gap. First the learned potential PET-MAD-S 1.6 quenched them from the melt at a median rate of about 60 K/ps, with springs to keep hot anions from pairing. r²SCAN, in an earlier build of our DFT code, then aged each by keeping whichever of over 100 local disturbances lowered it, and r²SCAN+rVV10 relaxed it to zero stress. This record uses 2 of them.", "check_against_measurements": "We found no measured energy of solution or charge level to check these against. Ten ions' bonds in silica, two silicate glasses and As₂Se₃ were a mean of 3.7% from those in X-ray absorption, and mostly too long, which missed our mark of 3%. The measured ions have compensating charges nearby, which these lack, and six are in a glass of another composition.", "known_errors": "Cells scatter by a median 0.14 eV, and in 10 trials another seed's first search moved the stablest energy by a mean of 0.15 eV (each about 6% of a typical one), and at worst by 0.65 eV. In cells four times as large, 9 energies at charge +1 moved by a mean of 0.02 eV (about 1%), 16 at +2 by 0.10 eV (2%), and 10 at higher charges by 0.25 eV (5%), and at worst by 0.53 eV. About a tenth of charged sites have a potential that is centred away from the guest, and can be further off. VASP's r²SCAN, at the same structures, differed from 21 energies of solution by a mean of 0.04 eV (1.5%). A search twice as hard found a site over 0.1 eV lower for 16 of 81 charges, and ended that much higher for 3. Real films have rarer and deeper sites, and other defects, than a few small cells do, and their density may differ.", "film_alone": {"atoms_in_a_cell": {"Al": 21, "La": 21, "O": 63}, "density_g_per_cm3": 4.99, "r²SCAN_permittivity_at_Γ_as_a_median_of_three_cells": {"static": 16.14, "optical": 3.48}, "gap_at_Γ_eV": {"r²SCAN": 4.15, "r²SCAN+rVV10": 4.06, "PBEsol": 3.61, "HSE06": 5.2, "DD-PBE0": 6.3}}, "definitions": "An energy of solution is that of moving one atom from its own crystal (bcc K, relaxed in each semilocal method on a dense mesh), or from the vacuum, to the lowest site found in a cell. Any electrons go to or from the middle of that method's gap. A real contact sets another Fermi level, and each eV higher adds the charge × 1 eV, so a negative energy needn't mean that the metal dissolves. A charge is the whole cell's, and needn't be the guest's oxidation state. Its images are corrected by Kumagai and Oba's scheme. Charges from 0 to +1 were tried. A learned potential relaxed over 100 starts in a cell, in its voids and its bonds, and at each charge r²SCAN relaxed the lowest few and some others. The guest replaces no atom, so a slow reaction with the film could end lower. A charge has values only if r²SCAN leaves no loose electron, hole or spin in the film in at least half of the cells, though the film's own bonds may take up or give a pair of electrons. A level under 0 or over the gap lies in a band. Two of the film's atoms count as bonded up to 0.33 Å over their covalent radii's sum, unless both are Si, Ge, B or P and they share two or more N, O or C neighbours. A bond is listed as broken or made only if their distance also changes by over 0.5 Å, and a metal's contacts with metals, Si or Ge aren't listed.", "stablest_charge_at_mid-gap": {"r²SCAN": "+1", "r²SCAN+rVV10": "+1", "PBEsol": "+1", "HSE06": "+1", "DD-PBE0": "+1"}, "its_mean_energy_of_solution_eV": {"from_its_crystal": {"r²SCAN": -0.81, "r²SCAN+rVV10": -1.08, "PBEsol": -0.89}, "from_the_free_atom": {"r²SCAN": -1.65, "r²SCAN+rVV10": -1.99, "PBEsol": -1.81, "HSE06": -1.55, "DD-PBE0": -1.66}}, "references'_moments_μB": {"the_free_atom": 1.0}, "methods_agree_on": {"the_sign_from_its_crystal": true, "the_sign_from_the_free_atom": true}, "by_charge": {"+1": {"mean_from_its_crystal_eV": {"r²SCAN": -0.81, "r²SCAN+rVV10": -1.08, "PBEsol": -0.89}, "mean_from_the_free_atom_eV": {"r²SCAN": -1.65, "r²SCAN+rVV10": -1.99, "PBEsol": -1.81, "HSE06": -1.55, "DD-PBE0": -1.66}, "r²SCAN_lowest_sites": {"cell 1": {"from_its_crystal_eV": -0.74, "charge_correction_in_that_eV": 0.14, "film's_bonds_changed": {"broken": {"La–O": 2}, "made": {"La–O": 2}}, "neighbours_Å": "O 2.53, O 2.56, O 2.57, O 2.61, O 2.73, O 2.93, La 3.17", "guest's_Bader_charge_e": 0.8, "cell's_moment_μB": 0, "atoms_within_3.6_Å_of_the_guest_xyz": "O 1.39 0.92 -1.90; O 0.70 1.12 2.19; O -1.69 1.87 0.48; O 0.40 -2.58 0.07; O -2.38 -1.31 -0.30; O -1.31 0.35 -2.60; Al -0.07 1.62 -2.60; Al -2.11 -1.06 -2.01; La 2.61 -1.67 0.66; La -2.72 0.19 1.69; O 3.15 0.71 0.80; Al 0.46 -0.19 3.34; Al 2.36 1.75 1.97; O -1.12 -0.98 3.21"}, "cell 2": {"from_its_crystal_eV": -0.87, "charge_correction_in_that_eV": 0.13, "film's_bonds_changed": {"broken": {"La–O": 7}, "made": {"La–O": 8}}, "neighbours_Å": "O 2.66, O 2.69, O 2.77, O 2.79, O 3.05", "guest's_Bader_charge_e": 0.85, "cell's_moment_μB": 0, "atoms_within_3.6_Å_of_the_guest_xyz": "O 0.05 -2.06 1.68; O -2.10 1.56 -0.62; O 2.11 -0.25 -1.78; O 2.38 -0.22 1.44; O -1.62 1.06 2.35; Al 1.68 -1.68 2.13; La -0.62 3.20 -0.74; O -2.91 -1.41 0.91; O 1.01 3.13 1.12"}}}}, "charges_with_no_value": {"0": "In r²SCAN an electron lies in the film, away from the guest, in most or all of the cells."}, "run_times": ["the guest's starting places, by geometry alone, 2 runs: 7 to 9 s each on 4 vCPUs (AMD EPYC).", "relaxations with a learned potential, and not DFT, 8 runs (106 atoms): 9 to 31 s each on one shared H100.", "relaxations at each charge, in r²SCAN at the searches' cutoff, in our DFT code, 2 runs (106 atoms): 590 to 616 s each on 8 vCPUs (AMD EPYC).", "single points in r²SCAN, then r²SCAN+rVV10, then PBEsol, with the search for lower states, in our DFT code, 4 runs (105 to 106 atoms): 85 to 311 s each on 8 vCPUs (AMD EPYC, AMD EPYC 9755, Intel Xeon).", "single points in HSE06, then DD-PBE0, with the search for lower states, in our DFT code, 2 runs (105 atoms): 16 to 19 s each on one H200.", "single points in HSE06, then DD-PBE0, with the search for lower states, in our DFT code, 2 runs (106 atoms): 19 to 21 s each on one H100.", "relaxations of the film with the guest taken out, in r²SCAN at the searches' cutoff, in our DFT code, 2 runs (105 atoms): 118 to 345 s each on 4 vCPUs (Intel Xeon).", "single points in r²SCAN, with the search for lower states, in our DFT code (105 atoms): 74 s on 8 vCPUs (AMD EPYC 9755).", "the free atom in r²SCAN, in our DFT code (1 atoms): 40 s on 8 vCPUs (AMD EPYC).", "the free atom in r²SCAN+rVV10, in our DFT code (1 atoms): 37 s on 8 vCPUs (AMD EPYC).", "the free atom in PBEsol, in our DFT code (1 atoms): 19 s on 8 vCPUs (AMD EPYC).", "the free atom in HSE06, in our DFT code (1 atoms): 25 s on 8 vCPUs (AMD EPYC).", "the free atom in DD-PBE0, in our DFT code (1 atoms): 43 s on 8 vCPUs (AMD EPYC).", "the guest's own crystal, relaxed in r²SCAN, in our DFT code (1 atoms): 12 s on 8 vCPUs (AMD EPYC).", "the guest's own crystal, relaxed in r²SCAN+rVV10, in our DFT code (1 atoms): 15 s on 8 vCPUs (AMD EPYC).", "the guest's own crystal, relaxed in PBEsol, in our DFT code (1 atoms): 11 s on 8 vCPUs (AMD EPYC)."]}